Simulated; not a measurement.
{"formula": "MgZrTeO6", "space_group": "P-31c", "property": "phonon spectrum", "method": {"name": "harmonic phonons by finite displacements in r²SCAN", "program": "The DFT code for the forces and phonopy 4.13 for the interpolation, with our own scripts for the force constants and sums", "known_error": "In our tests of r²SCAN on insulators without moments, the highest optical frequency at Γ, without any longitudinal shift, was typically 1.3% from the measured one (91 crystals) and the entropy at 298 K 1.2% (62), with nine in ten within about 6 and 4%, but one soft polar mode was 30% too low."}, "notes": ["The force constants are from frozen waves at 4 distinct wavevectors, on a superlattice that is at least 10 Å across.", "The LO–TO splitting is from Born charges and ε∞ found by perturbation theory with r²SCAN.", "The optical frequencies at Γ are without the shift of the longitudinal modes.", "The sums over the modes are given whether or not the crystal survives to each temperature, and leave out anharmonicity and thermal expansion.", "An instability between the calculated wavevectors could be missed, as could a weak one to a uniform strain.", "The Debye temperature is that of a Debye spectrum with the same mean frequency, and can lie far from the usual one, which rests on the sound waves.", "The dispersion's lines are in the reciprocal axes of the conventional cell, and run from Γ up to the wave that doubles the primitive cell. A point with * is interpolated, which is least sure for the lowest branches, and can make a real mode imaginary. At ζ = 0 the longitudinal modes have their shift for that direction.", "The values leave out spin–orbit coupling.", "The remaining notes are on the crystal's structure and ground state.", "The gap in r²SCAN is typically 20 to 30% too narrow, by our tests."], "values": {"has_imaginary_modes": false, "highest_frequency_cm-1": 739, "optical_frequencies_at_gamma_cm-1": [64, 79, 79, 83, 135, 204, 204, 217, 217, 225, 225, 226, 243, 262, 262, 280, 287, 287, 291, 302, 302, 348, 348, 364, 364, 384, 399, 450, 450, 468, 468, 493, 493, 500, 510, 511, 511, 571, 571, 580, 580, 584, 626, 628, 628, 629, 646, 646, 674, 680, 695], "highest_longitudinal_frequency_at_gamma_cm-1": 739, "frequencies_at_zone_boundary_cm-1": {"M": [51, 78, 93, 95, 120, 121, 164, 181, 190, 190, 213, 215, 215, 223, 230, 233, 241, 243, 265, 277, 280, 282, 283, 313, 325, 337, 337, 357, 397, 417, 450, 470, 482, 485, 496, 504, 509, 522, 529, 552, 577, 587, 587, 594, 602, 622, 629, 644, 647, 664, 677, 681, 700, 709], "A": [54, 54, 54, 54, 80, 80, 97, 97, 216, 216, 216, 216, 238, 238, 238, 238, 259, 259, 292, 292, 292, 292, 303, 303, 358, 358, 358, 358, 392, 392, 458, 458, 458, 458, 505, 505, 505, 505, 522, 522, 573, 573, 573, 573, 628, 628, 638, 638, 638, 638, 677, 677, 694, 694], "L": [70, 70, 92, 92, 119, 119, 172, 172, 195, 195, 202, 202, 221, 221, 236, 236, 243, 243, 268, 268, 287, 287, 299, 299, 327, 327, 347, 347, 408, 408, 460, 460, 482, 482, 498, 498, 521, 521, 538, 538, 569, 569, 601, 601, 619, 619, 628, 628, 659, 659, 686, 686, 696, 696]}, "dispersion_cm-1": {"(ζ, 0, 0)": {"ζ = 0": [0, 0, 0, 64, 79, 79, 83, 135, 204, 204, 217, 217, 225, 226, 238, 243, 262, 262, 280, 287, 291, 302, 302, 316, 348, 364, 364, 372, 384, 399, 450, 468, 468, 493, 493, 496, 500, 510, 511, 571, 571, 578, 580, 584, 622, 626, 628, 628, 629, 646, 674, 680, 695, 739], "ζ = 1/4*": [42, 62, 71, 87, 97, 123, 127, 127, 206, 208, 209, 212, 219, 223, 230, 237, 245, 258, 266, 282, 286, 290, 311, 312, 339, 340, 354, 366, 396, 415, 444, 461, 482, 486, 500, 501, 504, 508, 523, 566, 575, 582, 586, 594, 594, 625, 632, 643, 643, 654, 679, 680, 684, 729], "ζ = 1/2": [51, 78, 93, 95, 120, 121, 164, 181, 190, 190, 213, 215, 215, 223, 230, 233, 241, 243, 265, 277, 280, 282, 283, 313, 325, 337, 337, 357, 397, 417, 450, 470, 482, 485, 496, 504, 509, 522, 529, 552, 577, 587, 587, 594, 602, 622, 629, 644, 647, 664, 677, 681, 700, 709]}, "(ζ, ζ, 0)": {"ζ = 0": [0, 0, 0, 64, 79, 79, 83, 135, 204, 204, 217, 217, 225, 226, 238, 243, 262, 262, 280, 287, 291, 302, 302, 316, 348, 364, 364, 372, 384, 399, 450, 468, 468, 493, 493, 496, 500, 510, 511, 571, 571, 578, 580, 584, 622, 626, 628, 628, 629, 646, 674, 680, 695, 739], "ζ = 1/3*": [77, 77, 108, 108, 124, 124, 168, 168, 193, 193, 201, 205, 217, 217, 223, 240, 240, 254, 268, 268, 277, 277, 294, 310, 332, 332, 350, 350, 392, 409, 465, 465, 465, 474, 509, 511, 511, 515, 537, 537, 584, 588, 588, 597, 607, 607, 629, 629, 665, 679, 679, 686, 696, 696], "ζ = 1/2": [51, 78, 93, 95, 120, 121, 164, 181, 190, 190, 213, 215, 215, 223, 230, 233, 241, 243, 265, 277, 280, 282, 283, 313, 325, 337, 337, 357, 397, 417, 450, 470, 482, 485, 496, 504, 509, 522, 529, 552, 577, 587, 587, 594, 602, 622, 629, 644, 647, 664, 677, 681, 700, 709]}, "(0, 0, ζ)": {"ζ = 0": [0, 0, 0, 64, 79, 79, 101, 135, 204, 204, 217, 217, 225, 225, 243, 262, 262, 280, 287, 287, 291, 302, 302, 308, 348, 348, 364, 364, 384, 399, 450, 450, 468, 468, 493, 493, 510, 511, 511, 536, 571, 571, 580, 580, 626, 628, 628, 629, 646, 646, 674, 680, 693, 695], "ζ = 1/4*": [28, 28, 48, 71, 72, 72, 98, 124, 209, 209, 220, 220, 224, 224, 248, 255, 255, 272, 288, 288, 297, 298, 298, 307, 352, 352, 363, 363, 387, 397, 453, 453, 465, 465, 496, 496, 510, 510, 514, 532, 571, 571, 577, 577, 627, 629, 632, 632, 644, 644, 675, 679, 693, 695], "ζ = 1/2": [54, 54, 54, 54, 80, 80, 97, 97, 216, 216, 216, 216, 238, 238, 238, 238, 259, 259, 292, 292, 292, 292, 303, 303, 358, 358, 358, 358, 392, 392, 458, 458, 458, 458, 505, 505, 505, 505, 522, 522, 573, 573, 573, 573, 628, 628, 638, 638, 638, 638, 677, 677, 694, 694]}}, "density_of_states": {"bin_width_cm-1": 40, "percent_of_modes": [0, 4, 6, 3, 4, 12, 8, 7, 7, 2, 2, 5, 9, 4, 7, 8, 5, 6, 0]}, "mean_frequency_cm-1": 386, "mean_frequency_by_element_cm-1": {"Mg": 232, "Zr": 210, "Te": 254, "O": 463}, "debye_temperature_of_the_mean_frequency_K": 741, "widest_gap_cm-1": 26, "branch_groups": [{"branches": 28, "range_cm-1": [0, 373], "kinetic_energy_percent": {"O": 43, "Mg": 21, "Zr": 19, "Te": 17}}, {"branches": 2, "range_cm-1": [384, 418], "kinetic_energy_percent": {"O": 95}}, {"branches": 24, "range_cm-1": [444, 739], "kinetic_energy_percent": {"O": 92}}], "zero_point_energy_meV_per_atom": 71.8, "vibrational_free_energy_meV_per_atom": {"50 K": 72, "100 K": 70, "200 K": 63, "298 K": 48, "600 K": -32, "1000 K": -192}, "vibrational_entropy_J_per_K_mol_atoms": {"50 K": 1.1, "100 K": 4.0, "200 K": 11.1, "298 K": 17.5, "600 K": 32.2, "1000 K": 44.3}, "isochoric_heat_capacity_J_per_K_mol_atoms": {"50 K": 2.3, "100 K": 6.6, "200 K": 14.0, "298 K": 18.4, "600 K": 22.9, "1000 K": 24.2}, "isochoric_specific_heat_at_298_K_J_per_g_K": 0.487, "mean_on_site_force_constant_N_per_m": {"Mg": 85, "Zr": 357, "Te": 756, "O": 228}, "rms_displacement_along_one_axis_at_298_K_Å": {"Mg": 0.092, "Zr": 0.086, "Te": 0.061, "O": 0.08}, "rms_displacement_along_one_axis_at_0_K_Å": {"Mg": 0.057, "Zr": 0.038, "Te": 0.029, "O": 0.054}, "rms_displacement_by_axis_at_298_K_Å": {"Mg": {"c": 0.089, "perpendicular to c": 0.093}, "Zr": {"c": 0.119, "perpendicular to c": 0.064}, "Te": {"c": 0.066, "perpendicular to c": 0.058}, "O": {"c": 0.081, "perpendicular to c": 0.079}}}, "structure": {"cell": {"a": 5.279, "c": 8.945}, "sites": [["Mg", "2b", 0, 0, 0], ["Zr", "2c", "1/3", "2/3", 0.25], ["Te", "2d", "2/3", "1/3", 0.25], ["O", "12i", 0.0252, 0.3624, 0.6321]], "relaxed_in": "r²SCAN", "starting_structure": "a calculated one from the Alexandria database"}, "ground_state": {"method": "r²SCAN", "program": "dft", "energy_above_hull_meV_per_atom": 115, "magnetic_order": "none"}, "notes_on_the_results": {"notes": ["The zone's boundary is listed only where a wave doubles the cell. The softest mode there has 78% of its kinetic energy on Zr, 12% on O and 10% on Mg, and moves the atoms mostly along c. Zr moves furthest."]}, "run_times": {"this_property": ["r²SCAN single point (18 atoms, 96 k-points): 15 s on 4 vCPUs (Intel Xeon).", "r²SCAN single point, 47 runs: from 6 s (18 atoms, 96 k-points) to 32 s (36 atoms, 48 k-points) on 16 vCPUs, summing to 14 min.", "r²SCAN DFPT permittivity and Born charges with their ground state (18 atoms, 48 k-points, further k-points of its own for the field's response): 17 s on 16 vCPUs (Intel Xeon).", "phonopy, phonon spectrum and thermal properties from given force constants (18 atoms): 16 s on 4 vCPUs (Intel Xeon).", "phonopy, phonon density of states from given force constants (18 atoms): 6 s on 4 vCPUs (Intel Xeon).", "phonopy, phonon dispersion from given force constants (18 atoms): 1 s on 4 vCPUs (Intel Xeon).", "Together these used 3.8 vCPU-hours."]}}